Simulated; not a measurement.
{"material": "GeS on PtSSe", "family": "stacked monolayers of unlike semiconductors", "design": {"first": "PtSSe", "second": "GeS"}, "what": "The band offsets of one monolayer on another. The barrier for an electron is the second sheet's conduction edge less the first's, and for a hole the first's valence edge less the second's. Where a sheet's two faces are of different elements, the one named last faces the other sheet. A polar sheet's free structure may be given either way up. No sheet's stability was tested. Structures are Cartesian, in Å.", "method": "Each free sheet is relaxed in r²SCAN+rVV10 within its structure type, after a rough relaxation in PBEsol. Its band edges against the vacuum are HSE06's, with r²SCAN's shift by spin–orbit coupling. A slightly strained common cell, relaxed in r²SCAN+rVV10, adds the dipole that joining makes. It stands for a twisted or incommensurate stack, on which the spacing and binding depend. The sheets' mixing of states and screening of each other are left out, as are excitons, and an alloy is one ordered cell. All is in VASP, without spin polarisation.", "check_against_measurements": {"summary": "No barrier for electrons was scored against a measurement in this family. Five between dichalcogenides of Mo, W or Pt were missed by 0.07 eV on average (Baranowski 2017, Li 2021, Catanzaro 2023, Zhao 2024, Zhang 2025). The one that was found for another sheet, from MoS₂ into BN, is converted from two measurements for holes that disagree (Xing 2020, Huberich 2026), and the calculation is 1.3 eV under their mean. The barrier for holes failed its check, mostly through doubtful measurements that it missed by up to 2.8 eV, as from WSe₂ into SnS₂ (Zribi 2019). It was 0.4 to 0.5 eV too small into BN from three dichalcogenides (Ulstrup 2019, Sushko 2020, Magorrian 2022), and 0.4 too large from MoSe₂ into PbI₂ (Xiao 2020). From WS₂ into GaS it is 0.97 eV, against 0.58 for stoichiometric GaS and 0.92 for a sulphur-poor film (Lu 2021). The least change below is a guess from those misses. No binding energy was checked.", "properties": {"barrier for electrons": {"bar": "unchecked", "least_change_taken_as_resolved": "0.6 eV"}}, "failed": {"barrier for holes": "an error in a change of 1.12 eV, against a bar of 0.35 and 1.07 for predicting no change, mostly through three doubtful measurements among nine"}}, "caution": "Some of these results are doubtful; see the notes after them.", "first": {"name": "PtSSe", "formula": "PtSeS", "structure_type": "octahedra, like CdI₂", "edges_against_the_facing_vacuum_eV": {"r2SCAN": {"valence": -5.9, "conduction": -4.115}, "HSE06": {"valence": -6.179, "conduction": -3.911}, "HSE06_with_spin_orbit_shift": {"valence": -6.042, "conduction": -3.931}}, "edges_in_this_cell's_zone": ["Γ", "0.45 Å⁻¹ from Γ"], "gap_eV": 2.111, "least_direct_gap_eV": 2.29, "vacuum_rise_from_far_to_facing_side_eV": -0.744, "before_relaxing": {"symbols": ["S", "Pt", "Se"], "cell": [[3.4463, 0.0, 0.0], [-1.72315, 2.984583, 0.0], [0.0, 0.0, 16.970596]], "positions": [[-0.0, 1.989722, 7.0], [0.0, 0.0, 8.359818], [1.72315, 0.994861, 9.970596]]}, "relaxed": {"symbols": ["S", "Pt", "Se"], "cell": [[3.606292, 0.0, 0.0], [-1.803146, 3.12314, 0.0], [0.0, 0.0, 16.576884]], "positions": [[-0.0, 2.082093, 7.0], [-0.0, 0.0, 8.224162], [1.803146, 1.041047, 9.576884]]}}, "second": {"name": "GeS", "formula": "GeS", "structure_type": "puckered, like black phosphorus", "edges_against_the_facing_vacuum_eV": {"r2SCAN": {"valence": -5.31, "conduction": -3.317}, "HSE06": {"valence": -5.547, "conduction": -3.118}, "HSE06_with_spin_orbit_shift": {"valence": -5.545, "conduction": -3.165}}, "edges_in_this_cell's_zone": ["Γ", "0.68 Å⁻¹ from Γ"], "gap_eV": 2.38, "least_direct_gap_eV": 2.438, "vacuum_rise_from_far_to_facing_side_eV": 0.0, "before_relaxing": {"symbols": ["Ge", "S", "Ge", "S"], "cell": [[3.7125, 0.0, 0.0], [0.0, 4.095, 0.0], [0.0, 0.0, 16.385]], "positions": [[0.0, 0.1638, 9.385], [1.85625, 1.8837, 9.385], [1.85625, 2.2113, 7.0], [0.0, -0.1638, 7.0]]}, "relaxed": {"symbols": ["Ge", "S", "Ge", "S"], "cell": [[3.533215, 0.0, 0.0], [0.0, 4.599905, 0.0], [0.0, 0.0, 16.607049]], "positions": [[3.533215, 0.345989, 9.607049], [1.766607, 1.953964, 9.303468], [1.766607, 2.645942, 7.0], [-0.0, 4.253916, 7.303581]]}}, "alignment": "type II, with electrons in PtSSe and holes in GeS, 1.67 eV apart", "barriers_from_first_into_second_eV": {"electron": 0.712, "hole": -0.442}, "stack": {"principal_strains": [[-0.009, -0.0101], [0.0104, 0.0093]], "spacing_A": 3.272, "rigid_binding_meV_per_A2": 17.81, "rise_of_second_sheet_by_the_dipole_eV": -0.054, "before_relaxing": {"symbols": ["S", "Pt", "Se", "S", "Pt", "Se", "S", "Pt", "Se", "S", "Pt", "Se", "S", "Pt", "Se", "S", "Pt", "Se", "S", "Pt", "Se", "S", "Pt", "Se", "S", "Pt", "Se", "S", "Pt", "Se", "S", "Pt", "Se", "S", "Pt", "Se", "Ge", "S", "Ge", "S", "Ge", "S", "Ge", "S", "Ge", "S", "Ge", "S", "Ge", "S", "Ge", "S", "Ge", "S", "Ge", "S", "Ge", "S", "Ge", "S", "Ge", "S", "Ge", "S", "Ge", "S", "Ge", "S"], "cell": [[7.139881, 0.0, 0.0], [-1e-06, 18.570006, 0.0], [0.0, 0.0, 22.882933]], "positions": [[3.56994, 2.063334, 7.0], [5.35491, 3.095001, 8.224162], [3.56994, 4.126668, 9.576884], [1.784969, 17.538339, 7.0], [3.56994, 0.0, 8.224162], [1.78497, 1.031667, 9.576884], [3.56994, 8.253336, 7.0], [5.35491, 9.285003, 8.224162], [3.569939, 10.31667, 9.576884], [1.78497, 5.158335, 7.0], [3.56994, 6.190002, 8.224162], [1.784969, 7.221669, 9.576884], [0.0, 2.063334, 7.0], [1.78497, 3.095001, 8.224162], [-1e-06, 4.126668, 9.576884], [5.35491, 17.538339, 7.0], [0.0, 0.0, 8.224162], [5.35491, 1.031667, 9.576884], [3.56994, 14.443338, 7.0], [5.354909, 15.475005, 8.224162], [3.569939, 16.506672, 9.576884], [1.78497, 11.348337, 7.0], [3.569939, 12.380004, 8.224162], [1.784969, 13.411671, 9.576884], [-0.0, 8.253336, 7.0], [1.78497, 9.285003, 8.224162], [-1e-06, 10.31667, 9.576884], [5.35491, 5.158335, 7.0], [-0.0, 6.190002, 8.224162], [5.35491, 7.221669, 9.576884], [-1e-06, 14.443338, 7.0], [1.784969, 15.475005, 8.224162], [-1e-06, 16.506672, 9.576884], [5.35491, 11.348337, 7.0], [-1e-06, 12.380004, 8.224162], [5.354909, 13.411671, 9.576884], [3.87994, 0.519193, 13.275884], [2.094969, 2.142058, 13.579465], [2.094969, 2.840444, 15.882933], [0.31, 4.463308, 15.579352], [3.87994, 5.161694, 13.275884], [2.094969, 6.78456, 13.579465], [2.094969, 7.482946, 15.882933], [0.309999, 9.10581, 15.579352], [3.87994, 9.804196, 13.275884], [2.094969, 11.427061, 13.579465], [2.094969, 12.125447, 15.882933], [0.309999, 13.748311, 15.579352], [3.879939, 14.446697, 13.275884], [2.094969, 16.069563, 13.579465], [2.094968, 16.767948, 15.882933], [0.309999, 18.390813, 15.579352], [0.31, 0.519193, 13.275884], [5.66491, 2.142058, 13.579465], [5.66491, 2.840444, 15.882933], [3.87994, 4.463308, 15.579352], [0.31, 5.161694, 13.275884], [5.664909, 6.78456, 13.579465], [5.664909, 7.482946, 15.882933], [3.87994, 9.10581, 15.579352], [0.309999, 9.804196, 13.275884], [5.664909, 11.427061, 13.579465], [5.664909, 12.125447, 15.882933], [3.879939, 13.748311, 15.579352], [0.309999, 14.446697, 13.275884], [5.664909, 16.069563, 13.579465], [5.664909, 16.767948, 15.882933], [3.879939, 18.390813, 15.579352]]}, "relaxed": {"symbols": ["S", "Pt", "Se", "S", "Pt", "Se", "S", "Pt", "Se", "S", "Pt", "Se", "S", "Pt", "Se", "S", "Pt", "Se", "S", "Pt", "Se", "S", "Pt", "Se", "S", "Pt", "Se", "S", "Pt", "Se", "S", "Pt", "Se", "S", "Pt", "Se", "Ge", "S", "Ge", "S", "Ge", "S", "Ge", "S", "Ge", "S", "Ge", "S", "Ge", "S", "Ge", "S", "Ge", "S", "Ge", "S", "Ge", "S", "Ge", "S", "Ge", "S", "Ge", "S", "Ge", "S", "Ge", "S"], "cell": [[7.139881, 0.0, 0.0], [-1e-06, 18.570006, 0.0], [0.0, 0.0, 22.504249]], "positions": [[3.56438, 2.052417, 7.000001], [5.350766, 3.091152, 8.233734], [3.562182, 4.114757, 9.61042], [1.78727, 17.535532, 7.017532], [3.5719, 18.566665, 8.254535], [1.786311, 1.034673, 9.622528], [3.568007, 8.2552, 7.016153], [5.35294, 9.29027, 8.252739], [3.568506, 10.337676, 9.61444], [1.781845, 5.162455, 7.006853], [3.566886, 6.190394, 8.252236], [1.780971, 7.22231, 9.630731], [7.13432, 2.052416, 7.0], [1.780825, 3.091152, 8.233733], [7.132123, 4.114758, 9.610421], [5.357211, 17.535531, 7.017531], [0.00196, 18.566665, 8.254536], [5.356251, 1.034673, 9.622529], [3.573033, 14.461886, 7.01305], [5.357857, 15.480967, 8.264676], [3.574246, 16.508684, 9.646177], [1.789973, 11.354717, 7.00617], [3.573307, 12.39543, 8.243802], [1.791456, 13.414238, 9.630498], [7.137947, 8.255199, 7.016151], [1.783001, 9.29027, 8.252739], [7.138446, 10.33768, 9.614434], [5.351786, 5.162454, 7.006853], [7.136826, 6.190394, 8.252236], [5.350912, 7.22231, 9.630734], [0.003092, 14.461888, 7.013049], [1.787916, 15.480966, 8.264676], [0.004305, 16.508684, 9.646178], [5.359912, 11.354716, 7.006169], [0.003366, 12.395432, 8.243799], [5.361396, 13.414238, 9.630499], [3.876614, 0.52449, 12.877074], [2.091706, 2.147154, 13.162161], [2.094752, 2.832132, 15.477838], [0.309278, 4.446989, 15.216235], [3.89331, 5.182708, 12.926771], [2.109523, 6.797286, 13.203597], [2.098064, 7.487524, 15.504205], [0.310978, 9.098255, 15.22558], [3.883585, 9.782368, 12.909713], [2.096706, 11.413789, 13.146259], [2.09516, 12.116551, 15.460845], [0.308927, 13.72873, 15.180153], [3.869352, 14.454024, 12.87593], [2.084391, 16.068268, 13.159871], [2.092177, 16.767817, 15.471497], [0.307191, 18.377563, 15.183562], [0.306634, 0.524555, 12.877127], [5.661625, 2.147152, 13.162227], [5.664677, 2.832089, 15.477941], [3.879253, 4.446989, 15.216219], [0.323339, 5.182739, 12.9268], [5.679392, 6.797327, 13.203668], [5.668019, 7.487594, 15.504249], [3.880894, 9.098262, 15.225646], [0.313618, 9.782464, 12.909602], [5.666626, 11.41379, 13.146299], [5.6651, 12.116587, 15.460903], [3.878854, 13.728736, 15.180186], [0.299441, 14.453897, 12.875879], [5.654391, 16.068283, 13.16004], [5.662125, 16.767697, 15.471625], [3.877171, 18.377551, 15.183531]]}}, "notes_on_the_results": {"warnings": ["One barrier is too near zero for this method to settle the type of alignment."]}, "run_times": ["r²SCAN+rVV10 relaxation of a free sheet in VASP, on 9×9 k-points (3 atoms): 334 s on 16 vCPUs (Intel Xeon).", "r²SCAN and HSE06 bands of a free sheet in VASP, on 18×18 k-points (3 atoms): 274 s on 16 vCPUs (AMD EPYC).", "r²SCAN bands of a free sheet with spin–orbit coupling in VASP, on 36×36 k-points (3 atoms): 374 s on 16 vCPUs (Intel Xeon).", "r²SCAN+rVV10 relaxation of a free sheet in VASP, on 9×8 k-points (4 atoms): 2,018 s on 16 vCPUs (AMD EPYC).", "r²SCAN and HSE06 bands of a free sheet in VASP, on 14×10 k-points (4 atoms): 404 s on 16 vCPUs (AMD EPYC).", "r²SCAN bands of a free sheet with spin–orbit coupling in VASP, on 42×30 k-points (4 atoms): 2,866 s on 16 vCPUs (AMD EPYC).", "r²SCAN+rVV10 search for the stack's spacing in VASP, on 3×2 k-points (68 atoms): 3,953 s on 60 vCPUs (AMD EPYC).", "r²SCAN+rVV10 relaxation of the stack in VASP, on 3×2 k-points, 2 runs (68 atoms): 675 to 1,608 s each on 60 vCPUs (AMD EPYC).", "r²SCAN+rVV10 energy and dipole of the stack in VASP, on 3×2 k-points (68 atoms): 960 s on 60 vCPUs (AMD EPYC).", "r²SCAN+rVV10 energy and dipole of the stack's lower sheet in VASP, on 3×2 k-points (36 atoms): 174 s on 60 vCPUs (Intel Xeon).", "r²SCAN+rVV10 energy and dipole of the stack's upper sheet in VASP, on 3×2 k-points (32 atoms): 380 s on 60 vCPUs (AMD EPYC)."]}